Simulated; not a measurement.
{"formula": "Mn5Si2O10", "space_group": "P2_1/c", "property": "electric field gradients and quadrupole couplings", "method": {"name": "r²SCAN+U (U = 1.7 eV on Mn)", "program": "dft", "known_error": "In our tests on 74 crystals, none a known magnet or with a U, 83 quadrupole couplings lay typically 10% from the measured ones, but small ones can be far off, and in four salts with nearly degenerate d orbitals Fe's Mössbauer splittings were mostly 1.6 to 3 times too large."}, "notes": ["The gradients are for atoms at rest. Vzz is the tensor's principal value of largest size. A coupling is the size of eQVzz/h, for the isotope's tabulated quadrupole moment Q (Stone, IAEA, INDC(NDS)-0833, 2021). A site's number counts its element's sites in the structure's order.", "The remaining notes are on the crystal's structure and ground state.", "In our tests on oxides, the gap in r²SCAN with a U missed measured ones by 0.5 eV on average, and was about as often too wide as too narrow.", "r²SCAN+U can choose the wrong magnetic order, or give one to a crystal that really has none."], "caution": "Some of these results are doubtful; see the notes after them.", "values": {"sites": {"Mn1": {"Vzz_1e21_V_per_m2": -6.46, "asymmetry": 0.26, "Vzz_axis": "at 13° to its shortest bond (to O)", "isotope": "55Mn", "quadrupole_coupling_size_MHz": 51.5, "highest_NQR_line_MHz": 15.3}, "Mn2": {"Vzz_1e21_V_per_m2": 2.58, "asymmetry": 0.43, "isotope": "55Mn", "quadrupole_coupling_size_MHz": 20.6, "highest_NQR_line_MHz": 5.98}, "Mn3": {"Vzz_1e21_V_per_m2": 3.81, "asymmetry": 0.96, "isotope": "55Mn", "quadrupole_coupling_size_MHz": 30.4, "highest_NQR_line_MHz": 8.08}, "Si": {"Vzz_1e21_V_per_m2": -1.23, "asymmetry": 0.27}, "O1": {"Vzz_1e21_V_per_m2": 3.8, "asymmetry": 0.27, "isotope": "17O", "quadrupole_coupling_size_MHz": 2.35, "highest_NQR_line_MHz": 0.695}, "O2": {"Vzz_1e21_V_per_m2": 3.11, "asymmetry": 0.91, "isotope": "17O", "quadrupole_coupling_size_MHz": 1.92, "highest_NQR_line_MHz": 0.516}, "O3": {"Vzz_1e21_V_per_m2": 4.72, "asymmetry": 0.52, "isotope": "17O", "quadrupole_coupling_size_MHz": 2.92, "highest_NQR_line_MHz": 0.836}, "O4": {"Vzz_1e21_V_per_m2": -3.73, "asymmetry": 0.65, "isotope": "17O", "quadrupole_coupling_size_MHz": 2.31, "highest_NQR_line_MHz": 0.648}, "O5": {"Vzz_1e21_V_per_m2": -7.71, "asymmetry": 0.27, "isotope": "17O", "quadrupole_coupling_size_MHz": 4.77, "highest_NQR_line_MHz": 1.41}}}, "structure": {"cell": {"a": 7.916, "b": 4.814, "c": 10.533, "beta": 107.04}, "sites": [["Mn", "2a", 0, 0, 0], ["Mn", "4e", 0.208, 0.0287, 0.3317], ["Mn", "4e", 0.4266, 0.0175, 0.104], ["Si", "4e", 0.2114, 0.5784, 0.141], ["O", "4e", 0.0421, 0.7112, 0.1779], ["O", "4e", 0.1967, 0.7077, 0.9946], ["O", "4e", 0.2253, 0.2402, 0.1423], ["O", "4e", 0.3842, 0.7391, 0.2401], ["O", "4e", 0.4032, 0.1973, 0.9415]], "relaxed_in": "r²SCAN+U (U = 1.7 eV on Mn)", "starting_structure": "a calculated one from the Materials Project"}, "ground_state": {"method": "r²SCAN+U", "program": "dft", "energy_above_hull_meV_per_atom": 32, "magnetic_order": "antiferromagnetic"}, "notes_on_the_results": {"notes": ["By Löwdin's projections, Mn1's d orbitals hold 5.23 electrons, and dxy + dx²−y² − (dxz + dyz)/2 − dz² is −0.04, with z along the axis of Vzz; Mn2's d orbitals hold 5.20 electrons, and dxy + dx²−y² − (dxz + dyz)/2 − dz² is +0.01, with z along the axis of Vzz; Mn3's d orbitals hold 5.05 electrons, and dxy + dx²−y² − (dxz + dyz)/2 − dz² is +0.25, with z along the axis of Vzz. These counts move charge from anions to cations, so they compare only between sites with like neighbours, and to about 0.03 electron. A positive imbalance makes Vzz more positive, but uneven p orbitals, which aren't counted, often outweigh it.", "The gradients are those of the magnetic state, whose order, uneven filling of the orbitals or slight distortion can give a site a gradient or an asymmetry that the structure's symmetry forbids. Where it makes a site's atoms differ, the largest is given. Vzz runs from +3.65 to +3.81 at Mn3 and from +3.02 to +3.11 at O2. An NQR line leaves out the hyperfine field of that order, which would split it.", "Where the asymmetry is near 1, Vzz's sign and axis say little.", "The remaining notes are on the crystal's structure and ground state.", "In its magnetic order, a distortion shifts atoms by up to 0.01 Å, which is averaged out in the structure that is given.", "The electrons with a U may settle in several states, and this is the lowest that a search found in this cell."]}, "run_times": {"this_property": ["r²SCAN+U single point with electric field gradients (34 atoms, 96 k-points, spin-polarised): 92 s on 16 vCPUs (AMD EPYC).", "r²SCAN+U single point (34 atoms, 96 k-points, spin-polarised): 3.0 min on 16 vCPUs (AMD EPYC).", "Together these used 72 vCPU-minutes."]}}